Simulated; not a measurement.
{"formula": "Mg3Fe3(PO4)4", "space_group": "P1", "property": "refractive index and optical absorption", "method": {"name": "r²SCAN+U by independent particles, moved to HSE06's gap, without excitons, local fields, phonons or spin–orbit coupling", "program": "dft", "known_error": "We have no test on magnets, and in our tests on 54 other crystals with direct gaps over 1.2 eV, it missed the refractive index measured below the gap by 3% on average."}, "notes": ["In a magnet one shift for all transitions is crude, and those within an ion's own shell, which colour many such crystals, are missing.", "The onsets share the error of HSE06's gap. In our tests on 44 magnetic insulators of 3d metals, HSE06 missed the measured gap, mostly an edge of absorption, by 0.7 eV on average, and was usually too wide.", "The remaining notes are on the crystal's structure and ground state.", "In our tests on oxides, the gap in r²SCAN with a U missed measured ones by 0.5 eV on average, and was about as often too wide as too narrow.", "r²SCAN+U can choose the wrong magnetic order, or give one to a crystal that really has none."], "caution": "Some of these results are doubtful; see the notes after them.", "structure": {"cell": {"a": 5.141, "b": 7.62, "c": 8.31, "alpha": 90.2, "beta": 90.29, "gamma": 94.63}, "sites": [["Mg", "1a", 0, 0, 0], ["Mg", "1a", 0.0946, 0.1108, 0.6477], ["Mg", "1a", 0.503, 0.4981, 0.5016], ["Fe", "1a", 0.4134, 0.377, 0.1477], ["Fe", "1a", 0.5943, 0.6167, 0.8557], ["Fe", "1a", 0.9155, 0.8812, 0.3553], ["P", "1a", 0.0415, 0.6985, 0.6935], ["P", "1a", 0.4651, 0.7986, 0.1927], ["P", "1a", 0.5381, 0.1983, 0.8059], ["P", "1a", 0.9672, 0.2989, 0.3121], ["O", "1a", 0.0483, 0.2378, 0.1423], ["O", "1a", 0.0621, 0.8596, 0.5821], ["O", "1a", 0.1823, 0.4389, 0.3639], ["O", "1a", 0.2008, 0.8801, 0.1949], ["O", "1a", 0.3067, 0.6189, 0.6949], ["O", "1a", 0.3148, 0.0645, 0.8587], ["O", "1a", 0.4469, 0.2593, 0.6385], ["O", "1a", 0.4419, 0.6381, 0.0792], ["O", "1a", 0.5633, 0.3557, 0.9238], ["O", "1a", 0.5517, 0.7422, 0.363], ["O", "1a", 0.6812, 0.9345, 0.1361], ["O", "1a", 0.7001, 0.3762, 0.3096], ["O", "1a", 0.8011, 0.1165, 0.8016], ["O", "1a", 0.8254, 0.5621, 0.6365], ["O", "1a", 0.958, 0.7555, 0.8642], ["O", "1a", 0.9537, 0.1434, 0.4302]], "relaxed_in": "r²SCAN+U (U = 2.5 eV on Fe)", "starting_structure": "a calculated one from the Materials Project"}, "values": {"refractive_index_at_long_wavelengths": 1.62, "electronic_permittivity": 2.63, "refractive_index_at_589_nm": 1.64, "refractive_index_at_589_nm_by_polarisation": {"at 26° from b": 1.62, "at 26° from c": 1.64, "at 37° from a": 1.65}, "birefringence_at_long_wavelengths": 0.027, "birefringence_at_589_nm": 0.029, "abbe_number": 58, "onset_of_direct_absorption_at_1_per_μm_eV": 4.07, "onset_above_band_gap_eV": 0.14, "onset_of_direct_absorption_at_10_per_μm_eV": 6.75, "direct_absorption_at_589_nm_per_μm": 0, "efficiency_of_an_ideal_solar_cell_0.5_μm_thick_by_direct_absorption_percent": 0.0}, "ground_state": {"method": "r²SCAN+U", "program": "dft", "energy_above_hull_meV_per_atom": 7, "magnetic_order": "ferrimagnetic", "kind_of_order_is_decided_in_this_method": false}, "notes_on_the_results": {"notes": ["Every transition is moved up by 0.63 eV, which makes the least direct gap 3.95 eV, as in HSE06. That is also its band gap, to within 0.02 eV.", "The transition across r²SCAN+U's least direct gap, at Γ, is weak: its Kane energy 2|p|²/m is 0.02 eV, as a mean over polarisations. No transition at that point up to 3.0 eV higher has a mean Kane energy of 1 eV.", "Some polarisation reaches 1 per μm at 4.05 eV, but from 4.85 to 5.40 eV none does, and only at 5.83 eV do they all. The first polarisation lies at 25° from c and the last at 44° from b, 72° apart. In between, the strongest absorption falls back to 0.08 per μm, at 4.18 eV.", "Up to 11 eV, the mean ε₂, smoothed, has a peak of 0.73 at 7.2 eV.", "A weaker band lies below the main absorption, and the onset at 1 per μm may be either's.", "The remaining notes are on the crystal's structure and ground state.", "The magnetic order is undecided, since the lowest states are too close to rank with confidence."]}, "run_times": {"this_property": ["HSE06 single point with band energies (26 atoms, 18 k-points, bands at 6 k-points, spin-polarised): 1.8 min on 16 vCPUs (AMD EPYC).", "r²SCAN+U single point with independent-particle optics, 2 runs (26 atoms, 144 k-points, spin-polarised): 4.6 min (1 k-point for the optics, 55 empty bands) and 22 min (88 empty bands) on 16 vCPUs (AMD EPYC).", "Together these used 7.7 vCPU-hours."]}}